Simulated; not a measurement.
{"series": "Capture at the (+1/0) level of Ag on a cation's site, in several hosts", "what_changes": "the host", "about": "These values are gathered from the members' own records, and the series may have further members that aren't given here. A pair of members is compared in the methods that have both. The methods disagree on it if two put it in opposite orders, each by more than any stated margin, and it's otherwise too close to tell if one is within that margin. Signs are counted likewise. A percentage is null where the mean size is within the margin. Agreement between methods doesn't show that they're right.", "quantities": [{"quantity": "the level above the valence band, in eV", "methods_and_checks": ["DFT, in supercells of 120 to 224 sites, with the screened hybrid HSE06, r²SCAN with 1/ε∞ of exact exchange (DD-r²SCAN), the middle-range hybrid HISS and plain r²SCAN. Each has its own band edges and its own curves, along the line between the two charges' minima. A small v is a vacancy. HSE06's levels passed their lab check, missing 55 measured ones, mostly in Si, Ge and GaN, by 0.13 eV on average (10% of the gap), while HISS's and r²SCAN's failed it. HSE06's differences within a host missed by 0.14 eV, nearly their own mean size, its only three in oxides were about 0.4 eV too shallow, and no gate oxide or silicon nitride was checked."], "members": [{"member": "Ag_Ga in zinc-blende GaP", "note": "Its own record has further notes. It's outside the gap in r²SCAN.", "HSE06": 0.02, "DD-r²SCAN": 0.07, "HISS": 0.12, "r²SCAN": -0.09}, {"member": "Ag_Zn in wurtzite ZnO", "note": "It's outside the gap in r²SCAN.", "HSE06": 0.28, "r²SCAN": -0.08}, {"member": "Ag_Sn in rutile SnO₂", "note": "Its own record has further notes.", "HSE06": 0.86, "DD-r²SCAN": 1.24, "HISS": 1.18}, {"member": "Ag_Ga in crystalline InGaZnO₄, with Ga and Zn ordered in rows", "note": "It's outside the gap in r²SCAN.", "HSE06": 0.29, "DD-r²SCAN": 0.88, "HISS": 0.79, "r²SCAN": -0.12}, {"member": "Ag_Ga in wurtzite GaN", "HSE06": 0.67, "DD-r²SCAN": 0.93, "HISS": 0.97, "r²SCAN": 0.29}, {"member": "Ag_Ti in tetragonal SrTiO₃", "note": "0 is never the stable charge. Its own record has further notes. The search for starts, in HSE06 or r²SCAN, met a state well under its own lowest Ag_Ti(+1), at this charge or another, in which the host had rearranged further or another defect had formed. That state wasn't taken as a start.", "HSE06": 0.95, "HISS": 1.21, "r²SCAN": 0.57}, {"member": "Ag_Zn in zinc-blende ZnS", "note": "It's outside the gap in r²SCAN.", "HSE06": 0.03, "HISS": 0.08, "r²SCAN": -0.01}, {"member": "Ag_Ti in rutile TiO₂", "note": "Its own record has further notes. The search for starts, in HSE06 or r²SCAN, met a state well under its own lowest Ag_Ti(+1), at this charge or another, in which the host had rearranged further or another defect had formed. That state wasn't taken as a start.", "HSE06": 0.68, "DD-r²SCAN": 0.73, "HISS": 0.95}, {"member": "Ag_Ge in rutile GeO₂", "note": "Its own record has further notes.", "HSE06": 0.79, "DD-r²SCAN": 1.19, "HISS": 1.12}, {"member": "Ag_Ga in β-Ga₂O₃", "note": "It lies on site 2 of Ga's 2 kinds (6 O at a mean 2.00 Å in the crystal).", "HSE06": 1.05, "DD-r²SCAN": 1.46, "HISS": 1.36}, {"member": "Ag_Zr in monoclinic ZrO₂", "note": "0 is never the stable charge. Its own record has further notes. Its +1 is a form that was reached from a neighbouring charge, 1.31 eV (25% of the gap) under the search's, and other members may have such a form uncounted. The search for starts, in HSE06 or r²SCAN, met a state well under its own lowest Ag_Zr(+1), at this charge or another, in which the host had rearranged further or another defect had formed. That state wasn't taken as a start.", "HSE06": 1.7, "HISS": 2.17, "r²SCAN": 0.71}, {"member": "Ag_Al in wurtzite AlN", "HSE06": 1.01, "DD-r²SCAN": 1.53, "HISS": 1.42, "r²SCAN": 0.59}, {"member": "Ag_Hf in Hf₀.₅Zr₀.₅O₂ in hafnia's polar orthorhombic form, with Hf and Zr in alternate (001) planes", "note": "Its own record has further notes. It's outside the gap in r²SCAN. The search for starts, in HSE06 or r²SCAN, met a state well under its own lowest Ag_Hf(+1), at this charge or another, in which the host had rearranged further or another defect had formed. That state wasn't taken as a start.", "HSE06": 0.6}, {"member": "Ag_Hf in monoclinic HfO₂", "note": "0 is never the stable charge. Its own record has further notes.", "HSE06": 1.5, "DD-r²SCAN": 1.68, "HISS": 1.98, "r²SCAN": 0.46}, {"member": "Ag_Si in β-Si₃N₄", "note": "Its own record has further notes. It's outside the gap in r²SCAN.", "HSE06": 0.19, "DD-r²SCAN": 0.81, "HISS": 0.68, "r²SCAN": -0.2}, {"member": "Ag_Mg in rock-salt MgO", "HSE06": 1.64, "DD-r²SCAN": 2.55, "HISS": 2.02}, {"member": "Ag_Si in α-quartz SiO₂", "note": "Its own record has further notes. It's outside the gap in r²SCAN. The search for starts, in HSE06 or r²SCAN, met a state well under its own lowest Ag_Si(+1), at this charge or another, in which the host had rearranged further or another defect had formed. That state wasn't taken as a start.", "HSE06": 0.64}, {"member": "Ag_Al in α-Al₂O₃", "HSE06": 1.39, "DD-r²SCAN": 2.0, "HISS": 1.67, "r²SCAN": 0.92}]}, {"quantity": "the mean of the two charges' relaxation energies, in eV", "methods_and_checks": ["DFT, in supercells of 120 to 224 sites, with the screened hybrid HSE06, r²SCAN with 1/ε∞ of exact exchange (DD-r²SCAN), the middle-range hybrid HISS and plain r²SCAN. Each has its own band edges and its own curves, along the line between the two charges' minima. A small v is a vacancy. These missed their lab check: 20 in HSE06, mostly in GaN, were too large by 0.17 eV on average (53% of their mean), as an offset and not a factor, though changes within a host were good to 28%."], "members": [{"member": "Ag_Ga in zinc-blende GaP", "note": "Its own record has further notes.", "HSE06": 0.14, "DD-r²SCAN": 0.14, "r²SCAN": 0.12}, {"member": "Ag_Zn in wurtzite ZnO", "HSE06": 0.55}, {"member": "Ag_Sn in rutile SnO₂", "note": "Its own record has further notes.", "HSE06": 0.86, "DD-r²SCAN": 0.91}, {"member": "Ag_Ga in crystalline InGaZnO₄, with Ga and Zn ordered in rows", "note": "HSE06's and r²SCAN's rest on an extended curve.", "HSE06": 0.8, "DD-r²SCAN": 1.01, "HISS": 1.23, "r²SCAN": 0.29}, {"member": "Ag_Ga in wurtzite GaN", "HISS": 0.41, "r²SCAN": 0.32}, {"member": "Ag_Ti in tetragonal SrTiO₃", "note": "0 is never the stable charge. Its own record has further notes.", "HSE06": 1.07, "DD-r²SCAN": 1.06, "HISS": 1.21, "r²SCAN": 0.87}, {"member": "Ag_Zn in zinc-blende ZnS", "note": "HSE06's, DD-r²SCAN's and HISS's rest on an extended curve."}, {"member": "Ag_Ti in rutile TiO₂", "note": "Its own record has further notes.", "HSE06": 0.86, "DD-r²SCAN": 0.82}, {"member": "Ag_Ge in rutile GeO₂", "note": "Its own record has further notes.", "HISS": 1.0, "r²SCAN": 0.75}, {"member": "Ag_Ga in β-Ga₂O₃", "note": "It lies on site 2 of Ga's 2 kinds (6 O at a mean 2.00 Å in the crystal).", "HSE06": 0.97, "r²SCAN": 0.78}, {"member": "Ag_Zr in monoclinic ZrO₂", "note": "0 is never the stable charge. Its own record has further notes. Its +1 is a form that was reached from a neighbouring charge, 1.31 eV (25% of the gap) under the search's, and other members may have such a form uncounted. HSE06's, DD-r²SCAN's, HISS's and r²SCAN's rest on an extended curve.", "DD-r²SCAN": 2.24}, {"member": "Ag_Al in wurtzite AlN", "DD-r²SCAN": 0.52, "HISS": 0.54, "r²SCAN": 0.45}, {"member": "Ag_Hf in Hf₀.₅Zr₀.₅O₂ in hafnia's polar orthorhombic form, with Hf and Zr in alternate (001) planes", "note": "Its own record has further notes. HSE06's rests on an extended curve.", "HSE06": 1.11, "HISS": 1.3}, {"member": "Ag_Hf in monoclinic HfO₂", "note": "0 is never the stable charge. Its own record has further notes. HSE06's, DD-r²SCAN's and HISS's rest on an extended curve."}, {"member": "Ag_Si in β-Si₃N₄", "note": "Its own record has further notes. r²SCAN's rests on an extended curve.", "DD-r²SCAN": 0.62}, {"member": "Ag_Mg in rock-salt MgO", "DD-r²SCAN": 1.22, "HISS": 1.23, "r²SCAN": 1.04}, {"member": "Ag_Si in α-quartz SiO₂", "note": "Its own record has further notes.", "HSE06": 1.01}, {"member": "Ag_Al in α-Al₂O₃", "DD-r²SCAN": 1.18, "HISS": 1.21, "r²SCAN": 0.92}]}, {"quantity": "the classical barrier to capturing an electron, in eV, where the level is in the gap and the curves give one under 2.5", "methods_and_checks": ["DFT, in supercells of 120 to 224 sites, with the screened hybrid HSE06, r²SCAN with 1/ε∞ of exact exchange (DD-r²SCAN), the middle-range hybrid HISS and plain r²SCAN. Each has its own band edges and its own curves, along the line between the two charges' minima. A small v is a vacancy. These missed their lab check: half of 16 in HSE06 were 0.12 to 2.3 eV where the measured activation energy is under 0.09, so a high one doesn't show that the real capture is slow."], "members": [{"member": "Ag_Ga in zinc-blende GaP", "note": "Its own record has further notes. HSE06's is over 2.5."}, {"member": "Ag_Zn in wurtzite ZnO", "note": "HSE06's rests on an extended curve."}, {"member": "Ag_Sn in rutile SnO₂", "note": "Its own record has further notes. HSE06's, DD-r²SCAN's, HISS's and r²SCAN's rest on an extended curve."}, {"member": "Ag_Ga in crystalline InGaZnO₄, with Ga and Zn ordered in rows", "note": "HSE06's and DD-r²SCAN's rest on an extended curve."}, {"member": "Ag_Ga in wurtzite GaN", "note": "HSE06's is over 2.5. r²SCAN's rests on an extended curve."}, {"member": "Ag_Ti in tetragonal SrTiO₃", "note": "0 is never the stable charge. Its own record has further notes. HSE06's, DD-r²SCAN's, HISS's and r²SCAN's rest on an extended curve."}, {"member": "Ag_Zn in zinc-blende ZnS", "note": "HSE06's is over 2.5."}, {"member": "Ag_Ti in rutile TiO₂", "note": "Its own record has further notes. HSE06's, DD-r²SCAN's, HISS's and r²SCAN's rest on an extended curve."}, {"member": "Ag_Ge in rutile GeO₂", "note": "Its own record has further notes. HSE06's, DD-r²SCAN's, HISS's and r²SCAN's rest on an extended curve."}, {"member": "Ag_Ga in β-Ga₂O₃", "note": "It lies on site 2 of Ga's 2 kinds (6 O at a mean 2.00 Å in the crystal)."}, {"member": "Ag_Zr in monoclinic ZrO₂", "note": "0 is never the stable charge. Its own record has further notes. Its +1 is a form that was reached from a neighbouring charge, 1.31 eV (25% of the gap) under the search's, and other members may have such a form uncounted. HSE06's and r²SCAN's rest on an extended curve.", "HSE06": 0.0}, {"member": "Ag_Al in wurtzite AlN", "note": "HSE06's is over 2.5."}, {"member": "Ag_Hf in Hf₀.₅Zr₀.₅O₂ in hafnia's polar orthorhombic form, with Hf and Zr in alternate (001) planes", "note": "Its own record has further notes. HSE06's is over 2.5."}, {"member": "Ag_Hf in monoclinic HfO₂", "note": "0 is never the stable charge. Its own record has further notes. HSE06's and DD-r²SCAN's rest on an extended curve.", "HSE06": 0.05}, {"member": "Ag_Si in β-Si₃N₄", "note": "Its own record has further notes. HSE06's is over 2.5."}, {"member": "Ag_Mg in rock-salt MgO", "note": "HSE06's is over 2.5."}, {"member": "Ag_Si in α-quartz SiO₂", "note": "Its own record has further notes. HSE06's is over 2.5."}, {"member": "Ag_Al in α-Al₂O₃", "note": "HSE06's is over 2.5."}]}, {"quantity": "the classical barrier to capturing a hole, in eV, where the level is in the gap and the curves give one under 2.5", "methods_and_checks": ["DFT, in supercells of 120 to 224 sites, with the screened hybrid HSE06, r²SCAN with 1/ε∞ of exact exchange (DD-r²SCAN), the middle-range hybrid HISS and plain r²SCAN. Each has its own band edges and its own curves, along the line between the two charges' minima. A small v is a vacancy. These missed their lab check: half of 16 in HSE06 were 0.12 to 2.3 eV where the measured activation energy is under 0.09, so a high one doesn't show that the real capture is slow."], "members": [{"member": "Ag_Ga in zinc-blende GaP", "note": "Its own record has further notes.", "HSE06": 0.03, "DD-r²SCAN": 0.01, "HISS": 0.0}, {"member": "Ag_Zn in wurtzite ZnO", "HSE06": 0.03}, {"member": "Ag_Sn in rutile SnO₂", "note": "Its own record has further notes.", "HSE06": 0.0, "DD-r²SCAN": 0.05, "HISS": 0.02, "r²SCAN": 0.05}, {"member": "Ag_Ga in crystalline InGaZnO₄, with Ga and Zn ordered in rows", "HSE06": 0.08, "DD-r²SCAN": 0.0, "HISS": 0.02}, {"member": "Ag_Ga in wurtzite GaN", "HSE06": 0.08, "r²SCAN": 0.0}, {"member": "Ag_Ti in tetragonal SrTiO₃", "note": "0 is never the stable charge. Its own record has further notes.", "HSE06": 0.0, "DD-r²SCAN": 0.01, "HISS": 0.0, "r²SCAN": 0.02}, {"member": "Ag_Zn in zinc-blende ZnS", "note": "DD-r²SCAN's rests on an extended curve.", "HSE06": 0.03, "DD-r²SCAN": 0.0, "HISS": 0.02}, {"member": "Ag_Ti in rutile TiO₂", "note": "Its own record has further notes.", "HSE06": 0.01, "DD-r²SCAN": 0.0, "HISS": 0.0, "r²SCAN": 0.07}, {"member": "Ag_Ge in rutile GeO₂", "note": "Its own record has further notes.", "HSE06": 0.0, "DD-r²SCAN": 0.03, "HISS": 0.01, "r²SCAN": 0.09}, {"member": "Ag_Ga in β-Ga₂O₃", "note": "It lies on site 2 of Ga's 2 kinds (6 O at a mean 2.00 Å in the crystal). HSE06's, DD-r²SCAN's and HISS's rest on an extended curve.", "HSE06": 0.01, "HISS": 0.04, "r²SCAN": 0.02}, {"member": "Ag_Zr in monoclinic ZrO₂", "note": "0 is never the stable charge. Its own record has further notes. Its +1 is a form that was reached from a neighbouring charge, 1.31 eV (25% of the gap) under the search's, and other members may have such a form uncounted. HSE06's and r²SCAN's rest on an extended curve."}, {"member": "Ag_Al in wurtzite AlN", "r²SCAN": 0.01}, {"member": "Ag_Hf in Hf₀.₅Zr₀.₅O₂ in hafnia's polar orthorhombic form, with Hf and Zr in alternate (001) planes", "note": "Its own record has further notes. HSE06's and DD-r²SCAN's rest on an extended curve.", "HSE06": 0.05, "DD-r²SCAN": 0.0, "HISS": 0.01}, {"member": "Ag_Hf in monoclinic HfO₂", "note": "0 is never the stable charge. Its own record has further notes. HSE06's and DD-r²SCAN's rest on an extended curve.", "HISS": 0.39}, {"member": "Ag_Si in β-Si₃N₄", "note": "Its own record has further notes. DD-r²SCAN's rests on an extended curve.", "HSE06": 0.05, "DD-r²SCAN": 0.02, "HISS": 0.0}, {"member": "Ag_Mg in rock-salt MgO", "note": "r²SCAN's rests on an extended curve.", "HSE06": 0.09, "r²SCAN": 0.01}, {"member": "Ag_Si in α-quartz SiO₂", "note": "Its own record has further notes.", "HSE06": 0.04}, {"member": "Ag_Al in α-Al₂O₃", "note": "HSE06's, DD-r²SCAN's, HISS's and r²SCAN's rest on an extended curve.", "HSE06": 0.05, "HISS": 0.08, "r²SCAN": 0.0}]}]}